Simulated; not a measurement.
{"formula": "RhF6", "space_group": "Pnma", "property": "band gap", "method": {"name": "HSE06, without phonons or spin–orbit coupling", "program": "dft", "known_error": "In our one test on a magnet of a 4d or 5d metal HSE06's gap was about 2 eV wider than the measured one, and in 44 magnetic insulators of 3d metals it missed by 0.7 eV on average."}, "notes": ["Whether the gap is direct is judged in the zone of the magnetic cell, which is twice as large as the crystal's primitive cell and folds its bands.", "Excitations within a partly filled d shell can absorb light far below this gap.", "The remaining notes are on the crystal's structure and ground state.", "r²SCAN+rVV10 can choose the wrong magnetic order, or give one to a crystal that really has none."], "caution": "The crystal's structure or ground state is in some doubt; see the notes after the results.", "structure": {"cell": {"a": 9.039, "b": 8.3, "c": 4.796}, "sites": [["Rh", "4c", 0.1267, 0.25, 0.0887], ["F", "4c", 0.0073, 0.25, 0.7807], ["F", "4c", 0.2452, 0.25, 0.3984], ["F", "8d", 0.011, 0.0942, 0.2479], ["F", "8d", 0.2427, 0.0944, 0.9306]], "relaxed_in": "r²SCAN+rVV10", "starting_structure": "a calculated one from the Materials Cloud three-dimensional crystals database, as copied in the data set Massive Atomic Diversity"}, "values": {"band_gap_eV": 2.8, "gap_type": "direct", "least_direct_gap_eV": 2.8}, "ground_state": {"method": "r²SCAN+rVV10", "program": "dft", "energy_above_hull_meV_per_atom": 0, "band_gap_eV": 1.33, "magnetic_order": "antiferromagnetic"}, "notes_on_the_results": {"notes": ["The remaining notes are on the crystal's structure and ground state.", "An estimate puts this formula's other structure higher. It rests on a stored DFT result in the DFT code's r²SCAN, shifted by a fit to the scale of the DFT code's r²SCAN+rVV10. Only the shift depends on a structure that a learned potential relaxed.", "The ground state leaves out spin–orbit coupling, which is strong on Rh, and can change or remove the moments, and with them the order and any gap."]}, "run_times": {"this_property": ["HSE06 single point with band energies (56 atoms, 8 k-points, bands at 4 k-points, spin-polarised): 1.7 min on 32 vCPUs (Intel Xeon)."]}}